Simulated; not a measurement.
{"formula": "Hf7ZrO16", "space_group": "P-1", "property": "point defect", "of": {"defect": "F on O's site", "site": ["O", "2i", 0.2442, 0.9525, 0.3635]}, "method": {"name": "HSE06 supercell at one k-point, with the atoms held where r²SCAN left them after a search in PBEsol, and corrected for its size", "program": "VASP 6.6.1, with our DFT code for the band gap and the permittivities, and pydefect 0.10.1 for the correction", "known_error": "Twenty donors' levels were 0.13 eV from measured ones on average, but the eight deeper than 0.1 eV were 0.3 off and the worst 1.2."}, "notes": ["Only the nearest neighbours are listed, so longer bonds may be left out.", "The remaining notes are on the crystal's structure and ground state.", "The gap in r²SCAN is typically 20 to 30% too narrow, by our tests."], "caution": "Some of these results are doubtful; see the notes after them.", "values": {"host_band_gap_eV": 5.58, "stable_charges": [1, 0], "further_charges_may_be_stable": true, "transition_levels": [{"charges": "+1/0", "above_valence_band_eV": 5.12, "below_conduction_band_eV": 0.46}]}, "structure": {"cell": {"a": 8.501, "b": 8.502, "c": 9.49, "alpha": 110.88, "beta": 108.04, "gamma": 104.81}, "sites": [["Hf", "2i", 0.1248, 0.1172, 0.284], ["Hf", "2i", 0.1249, 0.6171, 0.784], ["Hf", "2i", 0.1667, 0.4087, 0.0337], ["Hf", "2i", 0.166, 0.9085, 0.5341], ["Hf", "2i", 0.3331, 0.091, 0.9659], ["Hf", "2i", 0.3327, 0.59, 0.4655], ["Hf", "2i", 0.375, 0.3833, 0.7161], ["Zr", "2i", 0.3758, 0.8832, 0.2169], ["O", "2i", 0.0886, 0.1317, 0.887], ["O", "2i", 0.0887, 0.6315, 0.387], ["O", "2i", 0.1094, 0.6458, 0.0139], ["O", "2i", 0.1103, 0.1475, 0.5154], ["O", "2i", 0.1317, 0.345, 0.2349], ["O", "2i", 0.1318, 0.8452, 0.7348], ["O", "2i", 0.2442, 0.9525, 0.3635], ["O", "2i", 0.2447, 0.4518, 0.8629], ["O", "2i", 0.2551, 0.0494, 0.1371], ["O", "2i", 0.2552, 0.5479, 0.637], ["O", "2i", 0.3667, 0.1546, 0.7648], ["O", "2i", 0.3678, 0.6529, 0.2649], ["O", "2i", 0.3896, 0.3528, 0.4847], ["O", "2i", 0.3895, 0.8528, 0.9837], ["O", "2i", 0.4098, 0.8668, 0.612], ["O", "2i", 0.4113, 0.368, 0.1122]], "relaxed_in": "r²SCAN", "starting_structure": "an ordered model of a disordered alloy, made by putting other elements into a structure from the Materials Project or the Crystallography Open Database and relaxing it with the learned potential PET-OMat"}, "ground_state": {"method": "r²SCAN", "program": "our DFT code", "energy_above_hull_meV_per_atom": 0, "magnetic_order": "none"}, "notes_on_the_results": {"notes": ["Charges from +1 to −1 were calculated, in a supercell of 96 atoms whose images lie 10.2 Å apart. There, at one mean-value k-point, away from Γ, VASP relaxed twelve defect structures with PBEsol, and then, with r²SCAN, the best at each charge that the defect held. A relaxation stops, often at its first step in the second functional, once it is predicted to gain under 4 meV more in the first or 8 meV in the second, and that gain is counted. One that runs out of steps may have up to 50 meV left. The size correction (after Kumagai and Oba) uses a static permittivity of 15 to 20 by axis. Of three sites it is on the one that is lowest at a charge of +1, by 0.46 and 0.47 eV in PBEsol. Its other charges were started only there, and on another site its levels may differ. Of the 16 sites that O has, only three were calculated.", "VASP then ran HSE06 on two of the defect's structures and on the perfect cell, with the atoms held. Those are the states that were stable in r²SCAN or might become so, and the hybrid hasn't tested any other charge. The valence-band top is the perfect cell's highest level, moved by r²SCAN's step from its k-point to the true top, and the gap of 5.6 eV is HSE06's by our DFT code. These values leave out spin–orbit coupling, which hardly changes the ground state's gap.", "As the Fermi level rises through the gap, the defect's charge goes from +1 to 0. (+1/0) lies 5.12 eV above the valence-band top and 0.46 eV below the conduction-band bottom. No negative state was found to be stable in the gap (but no starting structure put a second electron into the first one's distortion).", "Counting from the valence-band top, the study from r²SCAN's energies, in the same gap, has (+1/0) at 4.83 eV. That study's energy at a charge of 0 isn't plain r²SCAN's, whose self-interaction tends to spread a carrier. The trapped electron's energy is taken from its orbital, as calculated in the same structure without that carrier.", "At a charge of +1, it has 2 Hf at 2.17 to 2.27 Å, 1 Zr at 2.18 Å and 2 O at 2.47 to 2.56 Å, where O had 2 Hf at 2.04 to 2.14 Å, 1 Zr at 2.06 Å and 2 O at 2.53 to 2.58 Å. At a charge of 0, with one unpaired electron and 66% of the atoms' spin on one Zr, it has 2 Hf at 2.15 to 2.25 Å, 1 Zr at 2.21 Å and 2 O at 2.45 to 2.59 Å, where O had 2 Hf at 2.04 to 2.14 Å, 1 Zr at 2.06 Å and 2 O at 2.53 to 2.58 Å.", "With self-interaction taken out, the study in r²SCAN traps an electron 0.76 eV from the conduction-band bottom, at a charge of 0. Methods can differ by half an eV or more on such a carrier, even on one structure.", "At a charge of −1 the extra electrons spread widely from each of the search's usual starting structures that settled in PBEsol, whose conduction band lies too low. So four distorted starting structures were relaxed again at a k-point where that band lies 0.25 eV higher. None gave a settled structure with those electrons localised in the gap. A DX centre isn't ruled out.", "HSE06 often makes so wide a gap too narrow, by a few tenths of an eV or, in the widest, by over 2 eV, so levels may lie further from one edge or both than is given, and one just inside the true gap may be missed."]}, "run_times": {"this_property": ["Our DFT code, r²SCAN single point (48 atoms, 3×3×3 k-mesh): 46 s on 4 vCPUs (Intel Xeon 6975P-C).", "Our DFT code, HSE06 single point with band energies (48 atoms, 12 k-points, bands at 3 k-points): 4.9 min on 32 vCPUs (AMD EPYC).", "Our DFT code, r²SCAN single point with band energies (48 atoms, 36 k-points, bands at 4 k-points): 65 s on 4 vCPUs (Intel Xeon 6975P-C).", "Our DFT code, r²SCAN DFPT Γ-point phonons, permittivity and Born charges with their ground state (48 atoms, 3×3×3 k-mesh, further k-points of its own for the field's response): 13 s on one H100 GPU.", "pydefect, finite-size charge corrections, 17 runs: 2 to 5 s each on 4 vCPUs (AMD EPYC), summing to 54 s.", "Its runs, timed or not, include those on the perfect crystal, and the semilocal search for the defect's structures."]}}